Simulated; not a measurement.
{"formula": "Sr4Ti3Nb2O15", "space_group": "R-3m", "property": "relaxed structure and formation energy", "method": {"name": "r²SCAN", "program": "dft", "known_error": "On oxides and halides in our tests, it missed measured formation enthalpies by 0.07 eV per atom and volumes by 1% on average. Its competing phases and elements may have used any of our builds. Put on one zero, their energies agreed within 0.13 meV per atom in nine of ten, but about one magnetic run in fifty ended in another state."}, "notes": ["The hull is built from a list of measured and predicted phases of these elements, in the same method. Most of those were relaxed by a learned potential and then loosely by DFT, which in a few left the potential's cell as it was.", "In our tests the cohesive energies of 22 transition metals missed by 0.4 eV per atom on average, and a compound carries its elements' errors in proportion.", "A label such as Sr1 counts that element's sites, in the structure's order.", "Our list of phases has no other structure of this formula, so none was compared.", "The relaxed crystal is itself among the listed phases, one from the Materials Project.", "The gap in r²SCAN is typically 20 to 30% too narrow, by our tests."], "caution": "Some of these results are doubtful; see the notes after them.", "structure": {"cell": {"a": 5.551, "c": 34.091}, "sites": [["Sr", "6c", 0, 0, 0.0988], ["Sr", "6c", 0, 0, 0.3013], ["Ti", "3a", 0, 0, 0], ["Ti", "6c", 0, 0, 0.4], ["Nb", "6c", 0, 0, 0.2001], ["O", "9d", 0.5, 0, 0.5], ["O", "18h", 0.1634, 0.8366, 0.2357], ["O", "18h", 0.1666, 0.8334, 0.0331]], "relaxed_in": "r²SCAN", "before_relaxation": {"source": "a calculated one from the Materials Project", "space_group": "R-3m", "cell": {"a": 5.618, "c": 34.52}, "sites": [["Sr", "6c", 0, 0, 0.099], ["Sr", "6c", 0, 0, 0.3013], ["Ti", "3a", 0, 0, 0], ["Ti", "6c", 0, 0, 0.3997], ["Nb", "6c", 0, 0, 0.2003], ["O", "9d", 0.5, 0, 0.5], ["O", "18h", 0.1637, 0.8363, 0.2361], ["O", "18h", 0.1665, 0.8335, 0.0331]]}}, "values": {"formation_energy_eV_per_atom": -3.302, "energy_above_hull_meV_per_atom": 31, "cohesive_energy_eV_per_atom": 6.5, "band_gap_eV": 2.13, "gap_is_direct": false, "least_direct_gap_eV": 2.2, "density_g_per_cm3": 5.04, "volume_Å3_per_atom": 12.63, "magnetic_order": "none", "dimensions_of_bonding": 3, "is_polar": false, "nearest_neighbours_Å": {"Ti–O": 1.95, "Nb–O": 1.97, "Sr–O": 2.73}, "neighbours": {"Sr1 and Sr2": "12 O at 2.73 to 2.81 Å [SrO₁₂ cuboctahedron]", "Ti1 and Ti2": "6 O at 1.95 to 1.97 Å [TiO₆ octahedron]", "Nb": "6 O (3 at 1.97 and 3 at 1.99 Å) [NbO₆ octahedron]", "O1": "2 Nb at 1.97 Å (180° apart) and 2 Sr at 2.81 Å", "O2": "1 Ti at 1.95 Å, 1 Nb at 1.99 Å (Ti–O–Nb 175°) and 3 Sr (1 at 2.73 and 2 at 2.78 Å)", "O3": "2 Ti at 1.96 and 1.97 Å (180° apart) and 4 Sr (1 at 2.74, 1 at 2.75 and 2 at 2.78 Å)"}, "shortest_distances_of_other_pairs_Å": {"Sr–Ti": 3.36, "Sr–Nb": 3.41, "Sr–Sr": 3.88, "Ti–Nb": 3.93, "Ti–Ti": 3.93, "Nb–Nb": 3.93}, "lowest_mixture_of_other_formulas": [{"formula": "SrTiO3", "space_group": "I4/mcm", "share_of_atoms": 0.625, "formation_energy_eV_per_atom": -3.454, "structure_is_from": "the Materials Project"}, {"formula": "SrNb2O6", "space_group": "P2_1/c", "share_of_atoms": 0.375, "formation_energy_eV_per_atom": -3.131, "structure_is_from": "the Materials Project"}], "energy_above_that_mixture_meV_per_atom": 31}, "notes_on_the_results": {"notes": ["A learned potential took the relaxation's first steps, and DFT finished it. Its relaxation looked for no distortion of lower symmetry, except any that an order of spins or orbitals brings. A separate calculation of its harmonic phonons, in the same method, gave an imaginary mode. That may mean that the crystal would distort at 0 K. These values are for the structure as given.", "Through its 12 O, Sr1 shares faces with 3 Sr, 4 Ti and 4 Nb, and corners with 12 Sr. Through its 12 O, Sr2 shares faces with 6 Sr, 7 Ti and 1 Nb, and corners with 9 Sr. Through its 6 O, Ti1 shares faces with 8 Sr, and corners with 6 Ti (Ti–O–Ti 180°). Through its 6 O, Ti2 shares faces with 7 Sr, and corners with 3 Ti (Ti–O–Ti 180°) and 3 Nb. Through its 6 O, Nb shares faces with 5 Sr, and corners with 3 Ti and 3 Nb (Nb–O–Nb 180°).", "The formation energy is relative to fcc Sr (ferromagnetic in r²SCAN, unlike the real metal; the moments lower that metal by about 8 meV per Sr atom), ω-Ti (lower in r²SCAN than its usual form), bcc Nb and O₂ molecules.", "No moments survive from a start with parallel spins.", "The band gap is indirect, from the zone-boundary point k = (0, 0, 1.5) to Γ. At their nearest, the two edges' k-points lie 0.28 Å⁻¹ apart. The least direct gap lies at Γ. Here k is in the reciprocal axes of the conventional cell."]}, "run_times": {"relaxation_and_ground_state": ["The learned potential PET-MAD, first guess at the structure, which DFT may not use (24 atoms): 25 s on 4 vCPUs (AMD EPYC).", "r²SCAN single point, 2 runs (24 atoms): 11 s (32 k-points, spin-polarised) and 15 s (196 k-points) on 4 vCPUs (Intel Xeon 6975P-C).", "r²SCAN relaxation (24 atoms, 32 k-points, 6 steps): 16 s on 4 vCPUs (Intel Xeon 6975P-C).", "r²SCAN single point with band energies, 2 runs (24 atoms, 32 k-points): 8 s (bands at 46 k-points) and 9 s (bands at 24 k-points) on 16 vCPUs (AMD EPYC).", "r²SCAN single point with band energies (24 atoms, 32 k-points, bands at 43 k-points): 26 s on 4 vCPUs (Intel Xeon 6975P-C).", "Together these used 11 vCPU-minutes."]}}